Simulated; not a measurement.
{"material": "amorphous Zr₁O₁.₄₅N₀.₃₆ on Ge", "family": "amorphous insulators on silicon, germanium and other cubic channels", "design": {"channel": "Ge", "host": "Zr", "guest": null, "share": 0.3, "nitrogen": 0.2}, "what": "one periodic stack of amorphous Zr₁O₁.₄₅N₀.₃₆ and Ge(001), with two interfaces", "formula": "Zr45Ge88N20O76", "method": "A stack is periodic, with two abrupt interfaces on Ge(001), and has no native oxide, interlayer, hydrogen or fixed charge. The insulator has just enough extra anions to take the electrons of the faces' cut bonds. The insulator was melted and quenched between the faces by the learned potential PET-MAD, with every mass set to 25 u, under restraints that keep the channel whole, its back bonds free of anions, the anions apart and the film unpolarised. Then r²SCAN relaxed it for up to about eight steps at one k-point, with the channel's inner planes held, and lined up the two sides by the potentials at their atoms. The insulator's edges are medians over 6 cells of the glass alone, which PET-MAD quenched and r²SCAN relaxed. They are from PBE0 with 1/ε∞ of exact exchange, in one snapshot of PET-MAD's zero-point and 300 K vibrations. The channel's edges are HSE06's at r²SCAN's lattice, with the valence edge raised as spin–orbit coupling raises r²SCAN's. The code is our DFT code, but for the channel's lattice and spin–orbit shift and the glass's ε∞, which are VASP's.", "check_against_measurements": {"summary": "This method failed its check, against internal photoemission from one group on 12 channels and photoemission from seven groups on silicon. Between channels, a change in the insulator's conduction edge over the channel's valence edge was 0.68 eV off (root mean square), where 0.5 was allowed and predicting no change gives 0.70. A change of insulator was 0.69 eV off for electrons, against 0.64, and 0.87 for holes, against 0.92. Without silica, both were about twice as far off as predicting no change. Against internal photoemission, the conduction edges of insulators other than silica lay 0.5 eV too low on silicon, on average, and 0.5 eV too high on germanium. Barriers for holes were 0.7 eV too high on average, and Al₂O₃'s and HfO₂'s on silicon 0.9 to 2.3 eV too high. Nine of the alloy channels weren't compared, SiGe among them. The channel's gap, which the barrier for electrons subtracts, is unchecked, as are the density, the permittivity and the bonds.", "properties": {}}, "caveats": ["The potential feels no long-range field, and it sets where the ions near the interface end up, and so the interface's dipole. Melting eight pairs again in r²SCAN moved their mean barriers by up to 0.7 eV, and the standard errors leave that out.", "A stack has a gap if r²SCAN gives it over 0.3 eV at its one k-point. The others are averaged in, and the mean is unsound if they are the majority.", "By our own rule, a cell is partly crystallised if its cations' strongest Bragg peak is over half a perfect crystal's. Glassy ones have 0.15 to 0.4 of it, and some lie between.", "The hybrid's gaps of these glasses can miss those of real films by about 2 eV either way. Silica's is 9.9 eV against a measured 8.9 (Afanas'ev and Stesmans, 2000)."], "this_stack": {"electron_barrier_ev": 1.315, "hole_barrier_ev": 2.205, "r2scan_gap_at_one_k_point_ev": 0.894}, "mean_of_all_stacks": {"electron_barrier_ev": 1.757, "hole_barrier_ev": 1.764, "percent_with_a_gap": 70.0}, "partly_crystallised": false, "strongest_bragg_peak_of_the_cations": 0.259, "mean_atom_of_the_channel_faces": {"bonds_to_insulator_anions": 1.938, "bonds_to_insulator_cations": 0.0, "bonds_along_the_face": 0.125, "share_with_under_four_bonds": 0.0}, "largest_force_left_ev_angstrom": 0.415, "quench_ps": 13.8, "structure_from_learned_potential": {"lattice_angstrom": [[11.361, 0.0, 0.0], [0.0, 11.361, 0.0], [0.0, 0.0, 30.826]], "sites_fractional": [["Ge", 0.9976, 0.9954, 0.4637], ["Ge", 0.2115, 0.2364, 0.4662], ["Ge", 0.952, 0.4879, 0.464], ["Ge", 0.272, 0.7384, 0.4638], ["Ge", 0.4703, 0.9699, 0.4653], ["Ge", 0.7713, 0.2662, 0.4591], ["Ge", 0.4947, 0.5146, 0.4534], ["Ge", 0.7618, 0.7794, 0.4557], ["Ge", 0.1078, 0.3799, 0.4188], ["Ge", 0.3646, 0.1261, 0.422], ["Ge", 0.1273, 0.8655, 0.4207], ["Ge", 0.3699, 0.6245, 0.4064], ["Ge", 0.6237, 0.3731, 0.416], ["Ge", 0.8801, 0.124, 0.4147], ["Ge", 0.6119, 0.8824, 0.4128], ["Ge", 0.864, 0.6253, 0.4134], ["Ge", 0.0003, 0.2507, 0.3689], ["Ge", 0.2482, 0.9973, 0.3723], ["Ge", 0.0007, 0.7483, 0.3709], ["Ge", 0.2392, 0.4926, 0.3688], ["Ge", 0.4951, 0.246, 0.372], ["Ge", 0.7491, 0.0023, 0.3693], ["Ge", 0.5004, 0.7517, 0.366], ["Ge", 0.7442, 0.4971, 0.3681], ["Ge", 0.125, 0.125, 0.3225], ["Ge", 0.375, 0.375, 0.3225], ["Ge", 0.125, 0.625, 0.3225], ["Ge", 0.375, 0.875, 0.3225], ["Ge", 0.625, 0.125, 0.3225], ["Ge", 0.875, 0.375, 0.3225], ["Ge", 0.625, 0.625, 0.3225], ["Ge", 0.875, 0.875, 0.3225], ["Ge", 0.0, 0.0, 0.2764], ["Ge", 0.25, 0.25, 0.2764], ["Ge", 0.0, 0.5, 0.2764], ["Ge", 0.25, 0.75, 0.2764], ["Ge", 0.5, 0.0, 0.2764], ["Ge", 0.75, 0.25, 0.2764], ["Ge", 0.5, 0.5, 0.2764], ["Ge", 0.75, 0.75, 0.2764], ["Ge", 0.125, 0.375, 0.2303], ["Ge", 0.375, 0.125, 0.2303], ["Ge", 0.125, 0.875, 0.2303], ["Ge", 0.375, 0.625, 0.2303], ["Ge", 0.625, 0.375, 0.2303], ["Ge", 0.875, 0.125, 0.2303], ["Ge", 0.625, 0.875, 0.2303], ["Ge", 0.875, 0.625, 0.2303], ["Ge", 0.0, 0.25, 0.1843], ["Ge", 0.25, 0.0, 0.1843], ["Ge", 0.0, 0.75, 0.1843], ["Ge", 0.25, 0.5, 0.1843], ["Ge", 0.5, 0.25, 0.1843], ["Ge", 0.75, 0.0, 0.1843], ["Ge", 0.5, 0.75, 0.1843], ["Ge", 0.75, 0.5, 0.1843], ["Ge", 0.125, 0.125, 0.1382], ["Ge", 0.375, 0.375, 0.1382], ["Ge", 0.125, 0.625, 0.1382], ["Ge", 0.375, 0.875, 0.1382], ["Ge", 0.625, 0.125, 0.1382], ["Ge", 0.875, 0.375, 0.1382], ["Ge", 0.625, 0.625, 0.1382], ["Ge", 0.875, 0.875, 0.1382], ["Ge", 0.0014, 0.0004, 0.0885], ["Ge", 0.2499, 0.2576, 0.0919], ["Ge", 0.9979, 0.5012, 0.0912], ["Ge", 0.2576, 0.7526, 0.0903], ["Ge", 0.4983, 0.0018, 0.0925], ["Ge", 0.7569, 0.2491, 0.0903], ["Ge", 0.497, 0.5016, 0.0897], ["Ge", 0.7579, 0.7469, 0.0903], ["Ge", 0.1319, 0.39, 0.0448], ["Ge", 0.3843, 0.1401, 0.0484], ["Ge", 0.1463, 0.8876, 0.0432], ["Ge", 0.3819, 0.6349, 0.0392], ["Ge", 0.6358, 0.3833, 0.0467], ["Ge", 0.8863, 0.1335, 0.0394], ["Ge", 0.6337, 0.8827, 0.0493], ["Ge", 0.8854, 0.6245, 0.0401], ["Ge", 0.0409, 0.2468, 0.9946], ["Ge", 0.2571, 0.0428, 0.9961], ["Ge", 0.048, 0.7334, 0.0011], ["Ge", 0.2059, 0.5611, 0.9986], ["Ge", 0.5298, 0.2409, 0.0021], ["Ge", 0.7276, 0.021, 0.998], ["Ge", 0.5454, 0.7433, 0.9977], ["Ge", 0.7349, 0.5161, 0.9945], ["Zr", 0.8291, 0.0492, 0.637], ["Zr", 0.7416, 0.3361, 0.6679], ["O", 0.5749, 0.2376, 0.6627], ["O", 0.6524, 0.8728, 0.7618], ["Zr", 0.5195, 0.5636, 0.738], ["Zr", 0.2778, 0.4688, 0.531], ["O", 0.6324, 0.302, 0.5667], ["O", 0.8485, 0.4866, 0.8174], ["O", 0.6958, 0.0193, 0.6935], ["Zr", 0.201, 0.6087, 0.8002], ["O", 0.0097, 0.8162, 0.9538], ["O", 0.3362, 0.2734, 0.6555], ["O", 0.2301, 0.4857, 0.6785], ["O", 0.2428, 0.987, 0.5707], ["O", 0.8288, 0.4939, 0.6806], ["O", 0.4652, 0.1592, 0.5846], ["Zr", 0.8109, 0.5635, 0.7536], ["Zr", 0.0074, 0.7933, 0.7518], ["O", 0.209, 0.4245, 0.7727], ["O", 0.1199, 0.8264, 0.6921], ["O", 0.0369, 0.631, 0.6389], ["N", 0.3972, 0.2383, 0.7927], ["O", 0.4195, 0.9673, 0.6493], ["Zr", 0.3075, 0.3612, 0.8298], ["Zr", 0.8356, 0.2993, 0.9137], ["O", 0.5366, 0.6335, 0.488], ["Zr", 0.0805, 0.1194, 0.5541], ["Zr", 0.555, 0.2088, 0.8319], ["O", 0.8636, 0.7387, 0.5908], ["O", 0.1188, 0.115, 0.4843], ["O", 0.6468, 0.7772, 0.6534], ["O", 0.3453, 0.607, 0.752], ["O", 0.9584, 0.2328, 0.5542], ["Zr", 0.743, 0.8522, 0.8168], ["Zr", 0.9879, 0.5965, 0.5703], ["O", 0.2997, 0.7629, 0.8327], ["O", 0.7265, 0.5893, 0.8764], ["O", 0.5944, 0.8022, 0.8582], ["N", 0.3625, 0.4285, 0.5844], ["O", 0.4481, 0.6234, 0.6747], ["N", 0.1515, 0.1468, 0.9722], ["Zr", 0.8126, 0.3325, 0.5558], ["Zr", 0.5644, 0.1283, 0.7147], ["Zr", 0.7245, 0.6057, 0.618], ["Zr", 0.915, 0.6301, 0.8532], ["O", 0.4685, 0.3994, 0.7227], ["O", 0.9276, 0.1155, 0.6934], ["O", 0.4381, 0.8088, 0.5784], ["O", 0.1209, 0.6369, 0.7367], ["Zr", 0.5514, 0.7648, 0.5294], ["O", 0.1303, 0.4826, 0.5739], ["N", 0.8485, 0.3844, 0.4885], ["Zr", 0.2222, 0.137, 0.9067], ["Zr", 0.4052, 0.4335, 0.9154], ["O", 0.479, 0.6018, 0.9067], ["O", 0.6664, 0.4596, 0.7677], ["Zr", 0.304, 0.3563, 0.7196], ["O", 0.8708, 0.8827, 0.4738], ["O", 0.9893, 0.0108, 0.6082], ["O", 0.6286, 0.1318, 0.7756], ["O", 0.2612, 0.6679, 0.5188], ["Zr", 0.8514, 0.8819, 0.5475], ["O", 0.374, 0.8071, 0.7057], ["O", 0.0731, 0.7443, 0.8135], ["O", 0.7372, 0.2396, 0.72], ["N", 0.8355, 0.7967, 0.8804], ["N", 0.1799, 0.9493, 0.7692], ["Zr", 0.26, 0.1254, 0.7843], ["Zr", 0.0219, 0.3721, 0.8019], ["O", 0.9894, 0.9835, 0.5234], ["O", 0.6712, 0.652, 0.7224], ["O", 0.5319, 0.8289, 0.9462], ["O", 0.1488, 0.2364, 0.8167], ["Zr", 0.0139, 0.5071, 0.6869], ["N", 0.8442, 0.7162, 0.7911], ["O", 0.3861, 0.4343, 0.4815], ["Zr", 0.7441, 0.8205, 0.7097], ["N", 0.6071, 0.1155, 0.9745], ["O", 0.5332, 0.0805, 0.8734], ["N", 0.0501, 0.3504, 0.6597], ["O", 0.6272, 0.4551, 0.6364], ["O", 0.2764, 0.0457, 0.8458], ["O", 0.4643, 0.332, 0.9614], ["O", 0.9629, 0.3111, 0.8643], ["Zr", 0.6592, 0.4656, 0.8355], ["N", 0.0704, 0.0379, 0.8929], ["O", 0.0054, 0.5824, 0.5056], ["O", 0.7472, 0.4141, 0.9506], ["Zr", 0.0129, 0.8124, 0.6381], ["Zr", 0.9392, 0.1259, 0.8463], ["Zr", 0.2561, 0.8056, 0.5688], ["Zr", 0.3268, 0.0882, 0.6166], ["O", 0.8073, 0.2322, 0.6222], ["O", 0.8639, 0.883, 0.66], ["O", 0.3787, 0.8423, 0.487], ["N", 0.5554, 0.9694, 0.5143], ["O", 0.7561, 0.928, 0.9504], ["N", 0.7441, 0.9966, 0.5789], ["N", 0.0198, 0.9641, 0.8574], ["O", 0.3933, 0.069, 0.7311], ["Zr", 0.4719, 0.7856, 0.6448], ["Zr", 0.514, 0.0068, 0.9307], ["O", 0.8861, 0.924, 0.7457], ["N", 0.8416, 0.4965, 0.5825], ["N", 0.0849, 0.5094, 0.8387], ["O", 0.8479, 0.1211, 0.9037], ["O", 0.6073, 0.6561, 0.578], ["Zr", 0.275, 0.9473, 0.7091], ["Zr", 0.0897, 0.4373, 0.9059], ["O", 0.7136, 0.2972, 0.8531], ["O", 0.7292, 0.7714, 0.5145], ["O", 0.0778, 0.7824, 0.5743], ["O", 0.9687, 0.565, 0.9105], ["Zr", 0.6851, 0.7361, 0.9126], ["Zr", 0.5032, 0.3343, 0.6101], ["Zr", 0.4504, 0.6816, 0.8514], ["O", 0.8063, 0.0241, 0.8181], ["O", 0.729, 0.1859, 0.5066], ["Zr", 0.2661, 0.6632, 0.6937], ["O", 0.5418, 0.6013, 0.8064], ["N", 0.4925, 0.374, 0.8584], ["O", 0.2138, 0.297, 0.5196], ["N", 0.6609, 0.6485, 0.9741], ["Zr", 0.62, 0.1038, 0.5498], ["O", 0.3262, 0.5397, 0.8425], ["O", 0.2334, 0.5106, 0.9432], ["Zr", 0.9198, 0.9261, 0.9172], ["Zr", 0.0804, 0.1784, 0.675], ["O", 0.9266, 0.2034, 0.7846], ["O", 0.1876, 0.2106, 0.7273], ["Zr", 0.1814, 0.8984, 0.8321], ["O", 0.1684, 0.2007, 0.6059], ["Zr", 0.2075, 0.3781, 0.6209], ["O", 0.1972, 0.0417, 0.6629], ["N", 0.2571, 0.3196, 0.893], ["N", 0.991, 0.3272, 0.9472], ["Zr", 0.8148, 0.0966, 0.7528], ["N", 0.3419, 0.0301, 0.9437], ["O", 0.2722, 0.7448, 0.6292], ["O", 0.9023, 0.7005, 0.7091], ["O", 0.9647, 0.4565, 0.7474]]}, "structure_after_r2scan": {"lattice_angstrom": [[11.361, 0.0, 0.0], [0.0, 11.361, 0.0], [0.0, 0.0, 30.826]], "sites_fractional": [["Ge", 0.9949, 0.9902, 0.4663], ["Ge", 0.2057, 0.2308, 0.4642], ["Ge", 0.9471, 0.4845, 0.465], ["Ge", 0.2732, 0.7378, 0.4615], ["Ge", 0.4753, 0.9678, 0.4636], ["Ge", 0.7701, 0.2617, 0.4587], ["Ge", 0.4943, 0.5095, 0.453], ["Ge", 0.7596, 0.7741, 0.4577], ["Ge", 0.1049, 0.3782, 0.419], ["Ge", 0.3634, 0.1234, 0.4224], ["Ge", 0.1247, 0.8648, 0.4218], ["Ge", 0.3712, 0.6199, 0.406], ["Ge", 0.6237, 0.369, 0.416], ["Ge", 0.88, 0.1193, 0.4158], ["Ge", 0.615, 0.8792, 0.4128], ["Ge", 0.8628, 0.6227, 0.4143], ["Ge", 0.9983, 0.248, 0.3686], ["Ge", 0.2464, 0.9954, 0.3722], ["Ge", 0.999, 0.7473, 0.3709], ["Ge", 0.2378, 0.4906, 0.3681], ["Ge", 0.4933, 0.2448, 0.3714], ["Ge", 0.7495, 0.0008, 0.3688], ["Ge", 0.5001, 0.7507, 0.3659], ["Ge", 0.7431, 0.496, 0.3681], ["Ge", 0.125, 0.125, 0.3225], ["Ge", 0.375, 0.375, 0.3225], ["Ge", 0.125, 0.625, 0.3225], ["Ge", 0.375, 0.875, 0.3225], ["Ge", 0.625, 0.125, 0.3225], ["Ge", 0.875, 0.375, 0.3225], ["Ge", 0.625, 0.625, 0.3225], ["Ge", 0.875, 0.875, 0.3225], ["Ge", 0.0, 0.0, 0.2764], ["Ge", 0.25, 0.25, 0.2764], ["Ge", 0.0, 0.5, 0.2764], ["Ge", 0.25, 0.75, 0.2764], ["Ge", 0.5, 0.0, 0.2764], ["Ge", 0.75, 0.25, 0.2764], ["Ge", 0.5, 0.5, 0.2764], ["Ge", 0.75, 0.75, 0.2764], ["Ge", 0.125, 0.375, 0.2303], ["Ge", 0.375, 0.125, 0.2303], ["Ge", 0.125, 0.875, 0.2303], ["Ge", 0.375, 0.625, 0.2303], ["Ge", 0.625, 0.375, 0.2303], ["Ge", 0.875, 0.125, 0.2303], ["Ge", 0.625, 0.875, 0.2303], ["Ge", 0.875, 0.625, 0.2303], ["Ge", 0.0, 0.25, 0.1843], ["Ge", 0.25, 0.0, 0.1843], ["Ge", 0.0, 0.75, 0.1843], ["Ge", 0.25, 0.5, 0.1843], ["Ge", 0.5, 0.25, 0.1843], ["Ge", 0.75, 0.0, 0.1843], ["Ge", 0.5, 0.75, 0.1843], ["Ge", 0.75, 0.5, 0.1843], ["Ge", 0.125, 0.125, 0.1382], ["Ge", 0.375, 0.375, 0.1382], ["Ge", 0.125, 0.625, 0.1382], ["Ge", 0.375, 0.875, 0.1382], ["Ge", 0.625, 0.125, 0.1382], ["Ge", 0.875, 0.375, 0.1382], ["Ge", 0.625, 0.625, 0.1382], ["Ge", 0.875, 0.875, 0.1382], ["Ge", 0.0008, 0.9988, 0.0886], ["Ge", 0.2529, 0.2528, 0.0927], ["Ge", 0.0021, 0.4965, 0.0922], ["Ge", 0.2577, 0.7513, 0.0903], ["Ge", 0.5015, 0.9976, 0.0927], ["Ge", 0.7566, 0.2487, 0.0919], ["Ge", 0.4953, 0.5009, 0.0909], ["Ge", 0.7591, 0.745, 0.0913], ["Ge", 0.1337, 0.3805, 0.0458], ["Ge", 0.3824, 0.1313, 0.0484], ["Ge", 0.1387, 0.8783, 0.0426], ["Ge", 0.384, 0.6322, 0.0392], ["Ge", 0.6273, 0.3747, 0.0494], ["Ge", 0.8848, 0.1361, 0.0409], ["Ge", 0.6388, 0.8806, 0.0487], ["Ge", 0.8868, 0.6198, 0.0428], ["Ge", 0.0406, 0.2406, 0.996], ["Ge", 0.2515, 0.0315, 0.9981], ["Ge", 0.0556, 0.7101, 0.0023], ["Ge", 0.213, 0.5454, 0.9999], ["Ge", 0.5278, 0.2317, 0.0021], ["Ge", 0.7333, 0.0242, 0.9999], ["Ge", 0.5524, 0.7385, 0.9982], ["Ge", 0.732, 0.5115, 0.0025], ["Zr", 0.8226, 0.0484, 0.64], ["Zr", 0.7312, 0.3266, 0.6714], ["O", 0.5697, 0.2237, 0.6642], ["O", 0.6473, 0.8469, 0.7623], ["Zr", 0.5134, 0.5477, 0.7336], ["Zr", 0.2746, 0.4626, 0.5293], ["O", 0.6294, 0.2891, 0.5673], ["O", 0.8431, 0.4646, 0.8135], ["O", 0.6924, 1.0, 0.6939], ["Zr", 0.1964, 0.5907, 0.7987], ["O", 0.0295, 0.7644, 0.9485], ["O", 0.3409, 0.2671, 0.6525], ["O", 0.2291, 0.4764, 0.6766], ["O", 0.233, 0.972, 0.5679], ["O", 0.8349, 0.4745, 0.6813], ["O", 0.4659, 0.147, 0.5829], ["Zr", 0.8082, 0.5438, 0.7489], ["Zr", 0.0032, 0.7805, 0.7523], ["O", 0.2089, 0.4085, 0.7702], ["O", 0.1182, 0.8094, 0.6926], ["O", 0.0298, 0.6001, 0.639], ["N", 0.3955, 0.2035, 0.7966], ["O", 0.4262, 0.9521, 0.6443], ["Zr", 0.3084, 0.3387, 0.8273], ["Zr", 0.8445, 0.3347, 0.9143], ["O", 0.5361, 0.6247, 0.4893], ["Zr", 0.0751, 0.1246, 0.554], ["Zr", 0.5539, 0.1783, 0.8321], ["O", 0.8472, 0.7171, 0.5952], ["O", 0.1103, 0.1126, 0.4837], ["O", 0.6378, 0.7724, 0.6537], ["O", 0.3436, 0.61, 0.7527], ["O", 0.96, 0.2444, 0.5541], ["Zr", 0.7404, 0.83, 0.8167], ["Zr", 0.9749, 0.5808, 0.572], ["O", 0.289, 0.7424, 0.8335], ["O", 0.7182, 0.5359, 0.8767], ["O", 0.5911, 0.7713, 0.8542], ["N", 0.3622, 0.4195, 0.5819], ["O", 0.4422, 0.6101, 0.6735], ["N", 0.1492, 0.1377, 0.9747], ["Zr", 0.8044, 0.3268, 0.556], ["Zr", 0.5615, 0.1073, 0.7142], ["Zr", 0.7094, 0.599, 0.6201], ["Zr", 0.9135, 0.6028, 0.8489], ["O", 0.4459, 0.3859, 0.7267], ["O", 0.9246, 0.1006, 0.6978], ["O", 0.4178, 0.8021, 0.5735], ["O", 0.1139, 0.6179, 0.7361], ["Zr", 0.5419, 0.7621, 0.5283], ["O", 0.1278, 0.474, 0.5723], ["N", 0.8417, 0.3816, 0.4885], ["Zr", 0.208, 0.1211, 0.9084], ["Zr", 0.4081, 0.417, 0.9121], ["O", 0.4844, 0.5895, 0.9019], ["O", 0.6651, 0.4389, 0.7585], ["Zr", 0.287, 0.3305, 0.7149], ["O", 0.871, 0.8739, 0.4772], ["O", 0.9893, 0.0602, 0.6147], ["O", 0.6243, 0.1064, 0.775], ["O", 0.2512, 0.6681, 0.5157], ["Zr", 0.8537, 0.864, 0.5497], ["O", 0.3699, 0.7977, 0.7005], ["O", 0.0623, 0.7249, 0.814], ["O", 0.735, 0.2182, 0.7205], ["N", 0.8234, 0.7575, 0.8814], ["N", 0.1737, 0.9236, 0.7695], ["Zr", 0.254, 0.1025, 0.7852], ["Zr", 0.0185, 0.3471, 0.8017], ["O", 0.9858, 0.98, 0.5265], ["O", 0.6717, 0.6332, 0.7163], ["O", 0.5422, 0.8179, 0.9456], ["O", 0.1554, 0.2253, 0.8145], ["Zr", 0.0238, 0.4806, 0.6889], ["N", 0.842, 0.6937, 0.7881], ["O", 0.382, 0.4307, 0.4796], ["Zr", 0.7375, 0.8092, 0.7087], ["N", 0.6002, 0.1003, 0.9769], ["O", 0.5287, 0.0535, 0.8755], ["N", 0.069, 0.3255, 0.6633], ["O", 0.6166, 0.4448, 0.6391], ["O", 0.254, 0.0245, 0.8493], ["O", 0.4659, 0.3216, 0.9602], ["O", 0.9723, 0.2945, 0.8642], ["Zr", 0.6536, 0.4353, 0.8273], ["N", 0.041, 0.0284, 0.8992], ["O", 0.9897, 0.5814, 0.5075], ["O", 0.7542, 0.4027, 0.9625], ["Zr", 0.9965, 0.775, 0.6455], ["Zr", 0.9099, 0.1128, 0.8562], ["Zr", 0.2356, 0.7925, 0.5691], ["Zr", 0.3282, 0.0668, 0.6114], ["O", 0.8008, 0.2296, 0.6247], ["O", 0.8635, 0.8809, 0.6578], ["O", 0.3876, 0.8358, 0.4814], ["N", 0.5555, 0.9611, 0.514], ["O", 0.797, 0.9356, 0.9582], ["N", 0.7519, 0.9878, 0.5788], ["N", 0.0086, 0.948, 0.8619], ["O", 0.3947, 0.0462, 0.7311], ["Zr", 0.4658, 0.7705, 0.6391], ["Zr", 0.505, 0.9922, 0.9335], ["O", 0.8802, 0.9087, 0.749], ["N", 0.8263, 0.487, 0.5837], ["N", 0.0813, 0.4939, 0.8379], ["O", 0.8186, 0.1616, 0.908], ["O", 0.5864, 0.6601, 0.5829], ["Zr", 0.2711, 0.9353, 0.7082], ["Zr", 0.1003, 0.4221, 0.9052], ["O", 0.7069, 0.2733, 0.8415], ["O", 0.7252, 0.7611, 0.5162], ["O", 0.0512, 0.778, 0.5788], ["O", 0.9423, 0.5161, 0.9062], ["Zr", 0.6677, 0.6832, 0.908], ["Zr", 0.497, 0.3206, 0.6109], ["Zr", 0.4442, 0.6613, 0.8448], ["O", 0.7899, 0.0043, 0.8225], ["O", 0.7262, 0.1772, 0.5052], ["Zr", 0.2639, 0.6518, 0.6937], ["O", 0.5397, 0.5754, 0.8016], ["N", 0.4903, 0.3509, 0.8572], ["O", 0.2117, 0.2917, 0.5174], ["N", 0.6593, 0.6354, 0.9753], ["Zr", 0.6237, 0.0941, 0.5498], ["O", 0.3245, 0.5191, 0.8409], ["O", 0.2358, 0.5008, 0.9433], ["Zr", 0.926, 0.8776, 0.9195], ["Zr", 0.0721, 0.1483, 0.669], ["O", 0.9225, 0.1816, 0.7912], ["O", 0.1895, 0.1758, 0.7255], ["Zr", 0.1678, 0.8758, 0.8323], ["O", 0.183, 0.1925, 0.6008], ["Zr", 0.2081, 0.3674, 0.6181], ["O", 0.2025, 0.0237, 0.6589], ["N", 0.2554, 0.3039, 0.8921], ["N", 0.0013, 0.3227, 0.9484], ["Zr", 0.8125, 0.083, 0.7561], ["N", 0.331, 0.0155, 0.9445], ["O", 0.2622, 0.7248, 0.6269], ["O", 0.9014, 0.6983, 0.7036], ["O", 0.963, 0.4328, 0.7471]]}, "definitions": "The barrier for holes is the channel's valence edge less the insulator's, and that for electrons is the insulator's conduction edge less the channel's. By our own rule, the glass's valence edge passes over one filled level for every 20 anions, which in oxides usually puts it 0.2 to 0.7 eV under the highest, and with nitrogen can put it further. Its conduction edge passes over up to as many empty levels that are spread over fewer than ten atoms.", "run_times": ["r²SCAN and HSE06 on the channel's crystal in our DFT code (8 atoms): 44 s on 16 vCPUs (Intel Xeon).", "melt, quench and vibrations of the glass with PET-MAD, 6 runs (101 atoms): 2,112 to 2,162 s each on 4 vCPUs (AMD EPYC).", "r²SCAN relaxation of the glass in our DFT code, 6 runs (101 atoms): 88 to 740 s each on 16 vCPUs (AMD EPYC).", "levels of the glass in our DFT code, once with HSE06 and twice with dielectric-dependent PBE0, 6 runs (101 atoms): 194 to 850 s each on 16 vCPUs (AMD EPYC, Intel Xeon).", "melt and quench of the insulator on the channel with PET-MAD, 10 runs (229 atoms): 577 to 1,479 s each on 16 vCPUs (AMD EPYC, Intel Xeon).", "r²SCAN relaxation of the stack in our DFT code, 10 runs (229 atoms): 229 to 652 s each on 16 vCPUs (AMD EPYC, Intel Xeon)."]}